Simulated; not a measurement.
{"formula": "Rb3TaTe2Se2", "space_group": "Fmm2", "property": "orbital make-up of the electronic states", "method": {"name": "r²SCAN+rVV10, with Löwdin's projections of the states", "program": "our DFT code", "known_error": "In our tests on 61 crystals, our DFT code and VASP agreed within 0.05 eV on a centre and 1 point on a share nine times in ten, but another choice of orbitals often changes a share by 10 to 60% of itself, and typically moves a centre by 0.1 eV, or by 0.3 for an early metal's d and 0.7 for a metal's p."}, "notes": ["Our DFT code projects the states on free atoms' orbitals, made orthogonal by Löwdin's method, and our own script averages over energy, so counts and shares are approximate.", "A shell's centre is the mean energy of the middle 80% of its filled states, over all its element's atoms, and its marks are the means around their 10% and 90% points. Its count includes its share of the bonds, so a formally empty shell has one too.", "Energies are from the valence-band top, and states are counted down to −17 eV. A shell may have gaps between its marks, so its centre is a mean and needn't be a level. Weight in a distant band can pull a mark far out, and the centre too.", "The shares of the highest filled and the lowest empty state are means over any states that are degenerate with them. Those within 0.3 eV can differ, since a flatter band nearby can outweigh that state.", "The rest of the states lies in shells that aren't named, such as most elements' outer s, or in no orbital, as between the atoms. Most metals' empty p shells aren't projected on, so their neighbours' counts and shares take in part of that weight.", "These states are calculated without spin–orbit coupling, which would split Rb 4p, Se 4p, Ta 5d and Te 5p.", "The remaining notes are on the crystal's structure and ground state.", "The gap in r²SCAN+rVV10 is typically 20 to 30% too narrow, by our tests."], "structure": {"cell": {"a": 11.045, "b": 12.858, "c": 8.756}, "sites": [["Rb", "4a", 0, 0, 0], ["Rb", "8b", 0.25, 0.25, 0.0943], ["Ta", "4a", 0, 0, 0.5138], ["Te", "8c", 0, 0.1716, 0.3465], ["Se", "8d", 0.1745, 0, 0.6727]], "relaxed_in": "r²SCAN+rVV10", "starting_structure": "a calculated one from the Open Quantum Materials Database"}, "values": {"filled_shells": {"Rb 4p": {"electrons_per_atom": 6.0, "centre_eV": -10.68, "lower_mark_eV": -10.9, "upper_mark_eV": -10.3}, "Ta 5d": {"electrons_per_atom": 3.7, "centre_eV": null, "lower_mark_eV": null, "upper_mark_eV": -1.3}, "Te 5s": {"electrons_per_atom": 1.8, "centre_eV": -9.64, "lower_mark_eV": -10.5, "upper_mark_eV": -9.0}, "Te 5p": {"electrons_per_atom": 4.8, "centre_eV": -1.13, "lower_mark_eV": -2.3, "upper_mark_eV": -0.3}, "Se 4p": {"electrons_per_atom": 4.8, "centre_eV": -1.63, "lower_mark_eV": -2.7, "upper_mark_eV": -0.4}}, "shares_within_0.3_eV_of_the_valence_band_top_percent": {"Te 5p": 69, "Se 4p": 27, "Ta 5d": 1, "the rest": 3}, "shares_within_0.3_eV_of_the_conduction_band_bottom_percent": {"Ta 5d": 62, "Se 4p": 9, "Te 5p": 8, "the rest": 21}, "shares_of_the_highest_filled_state_percent": {"Te 5p": 80, "Se 4p": 19, "the rest": 1}, "shares_of_the_lowest_empty_state_percent": {"Ta 5d": 65, "Se 4p": 6, "Te 5p": 4, "the rest": 26}}, "ground_state": {"method": "r²SCAN+rVV10", "program": "our DFT code", "energy_above_hull_meV_per_atom": 29, "magnetic_order": "none"}, "notes_on_the_results": {"notes": ["Part of Ta 5d lies far down, among the s bands, which pull its lower mark down to −6.0 eV, and can pull its centre too, which comes out at −1.98 eV, so neither is given as a value.", "The highest energy at which Rb 4p holds most of the states is −10.30 eV, and the next band begins 0.45 eV above that."]}, "run_times": {"this_property": ["Our DFT code, r²SCAN+rVV10 single point with density of states (8 atoms, 4×4×4 k-mesh, 9×9×9 k-mesh for the density of states): 23 s on 16 vCPUs (AMD EPYC)."]}}